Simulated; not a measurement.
{"formula": "SiCl2", "space_group": "C2/c", "property": "electric field gradients and quadrupole couplings", "method": {"name": "r²SCAN+rVV10", "program": "dft", "known_error": "In our tests on 74 crystals, 83 quadrupole couplings of various elements lay typically 10% from the measured ones, and within 25% four times in five, though small ones can be far off."}, "notes": ["The gradients are for atoms at rest. Vzz is the tensor's principal value of largest size. A coupling is the size of eQVzz/h, for the isotope's tabulated quadrupole moment Q (Stone, IAEA, INDC(NDS)-0833, 2021). A site's number counts its element's sites in the structure's order.", "The remaining notes are on the crystal's structure and ground state.", "A real form can lie above another if it is made at high pressure or temperature. DFT can also misrank two forms, as r²SCAN puts rutile above anatase, and hcp Co above bcc.", "In a crystal of molecules, the gap in r²SCAN+rVV10 was typically 35 to 45% narrower than by G₀W₀ in our tests."], "values": {"sites": {"Si1": {"Vzz_1e21_V_per_m2": -4.91, "asymmetry": 0.63}, "Si2": {"Vzz_1e21_V_per_m2": -4.9, "asymmetry": 0.67}, "Si3": {"Vzz_1e21_V_per_m2": -5.31, "asymmetry": 0.53}, "Cl1": {"Vzz_1e21_V_per_m2": 20.2, "asymmetry": 0.05, "Vzz_axis": "towards a neighbouring Si", "isotope": "35Cl", "quadrupole_coupling_size_MHz": 39.9, "highest_NQR_line_MHz": 20.0}, "Cl2": {"Vzz_1e21_V_per_m2": 20.1, "asymmetry": 0.05, "Vzz_axis": "towards a neighbouring Si", "isotope": "35Cl", "quadrupole_coupling_size_MHz": 39.6, "highest_NQR_line_MHz": 19.8}, "Cl3": {"Vzz_1e21_V_per_m2": 19.7, "asymmetry": 0.1, "Vzz_axis": "towards a neighbouring Si", "isotope": "35Cl", "quadrupole_coupling_size_MHz": 38.9, "highest_NQR_line_MHz": 19.5}, "Cl4": {"Vzz_1e21_V_per_m2": 19.8, "asymmetry": 0.1, "Vzz_axis": "towards a neighbouring Si", "isotope": "35Cl", "quadrupole_coupling_size_MHz": 39.0, "highest_NQR_line_MHz": 19.5}, "Cl5": {"Vzz_1e21_V_per_m2": 19.8, "asymmetry": 0.06, "Vzz_axis": "towards a neighbouring Si", "isotope": "35Cl", "quadrupole_coupling_size_MHz": 39.2, "highest_NQR_line_MHz": 19.6}, "Cl6": {"Vzz_1e21_V_per_m2": 19.4, "asymmetry": 0.11, "Vzz_axis": "towards a neighbouring Si", "isotope": "35Cl", "quadrupole_coupling_size_MHz": 38.2, "highest_NQR_line_MHz": 19.2}}}, "structure": {"cell": {"a": 17.456, "b": 9.643, "c": 13.219, "beta": 110.49}, "sites": [["Si", "8f", 0.1177, 0.199, 0.4875], ["Si", "8f", 0.1459, 0.4046, 0.411], ["Si", "8f", 0.2173, 0.0285, 0.5023], ["Cl", "8f", 0.008, 0.1158, 0.3943], ["Cl", "8f", 0.0718, 0.439, 0.9271], ["Cl", "8f", 0.1173, 0.2509, 0.6376], ["Cl", "8f", 0.1294, 0.3745, 0.2514], ["Cl", "8f", 0.1957, 0.1415, 0.081], ["Cl", "8f", 0.2029, 0.0162, 0.845]], "relaxed_in": "r²SCAN+rVV10", "starting_structure": "a measured one from the Crystallography Open Database"}, "ground_state": {"method": "r²SCAN+rVV10", "program": "dft", "energy_above_hull_meV_per_atom": 92, "magnetic_order": "none"}, "notes_on_the_results": {"notes": ["By Löwdin's projections, Cl1's p orbital along the axis of Vzz holds 1.53 electrons, and the two across it 1.90 each on average; Cl2's p orbital along the axis of Vzz holds 1.53 electrons, and the two across it 1.90 each on average; Cl5's p orbital along the axis of Vzz holds 1.54 electrons, and the two across it 1.90 each on average. These counts move charge from anions to cations, so they compare only between sites with like neighbours, and to about 0.03 electron. In our tests such counts followed large changes of a gradient, but not always those of about 10%.", "The remaining notes are on the crystal's structure and ground state.", "Another structure of this formula, one from the Materials Project in space group Pnma, whose strongest bonds, judged by their lengths, form chains, lies 17 meV per atom below the crystal."]}, "run_times": {"this_property": ["r²SCAN+rVV10 single point with electric field gradients (36 atoms, 48 k-points): 25 s on 16 vCPUs (Intel Xeon).", "r²SCAN+rVV10 single point (36 atoms, 48 k-points): 38 s on 16 vCPUs (Intel Xeon).", "Together these used 17 vCPU-minutes."]}}